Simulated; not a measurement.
{"formula": "Ca2Cu3AgP4", "space_group": "P-4m2", "property": "plasma frequency and Fermi velocity", "method": {"name": "r²SCAN", "program": "The DFT code and BoltzTraP2 26.3.1", "known_error": "In our tests on 28 metals, its plasma frequencies missed the measured ones by 13% in the median and were mostly too high, most of all in the magnets Fe and FeSn, at 1.7 and 2.6 times the measured."}, "notes": ["BoltzTraP2 interpolated the bands from 765 irreducible k-points. The sums over the Fermi surface are at 300 K, without spin–orbit coupling. The plasma frequency is Drude's, unscreened. All electrons are taken to have one mean free path λ, which isn't calculated. Correlations that make electrons heavier are left out."], "structure": {"cell": {"a": 4.078, "c": 9.974}, "sites": [["Ca", "2g", 0, 0.5, 0.254], ["Cu", "1a", 0, 0, 0], ["Cu", "2g", 0, 0.5, 0.6225], ["Ag", "1b", 0.5, 0.5, 0], ["P", "1c", 0.5, 0.5, 0.5], ["P", "1d", 0, 0, 0.5], ["P", "2g", 0, 0.5, 0.8515]], "relaxed_in": "r²SCAN", "starting_structure": "a calculated one from the Alexandria database"}, "values": {"plasma_frequency_eV": 4.19, "rms_fermi_velocity_1e5_m_per_s": 5.68, "resistivity_times_mean_free_path_1e-16_ohm_m2": 18.0, "lowest_plasma_frequency_eV": 2.22, "highest_plasma_frequency_eV": 4.89, "resistivity_times_mean_free_path_along_best_axis_1e-16_ohm_m2": 13.5, "resistivity_times_mean_free_path_along_worst_axis_1e-16_ohm_m2": 55.8}, "ground_state": {"method": "r²SCAN", "program": "dft", "energy_above_hull_meV_per_atom": 98, "magnetic_order": "none"}, "notes_on_the_results": {"notes": ["The plasma frequency is 4.89 eV in the ab plane and 2.22 along c, with a root mean square of 4.19. On their own k-mesh, these sums have 0.35 states per eV and atom at the Fermi level.", "The resistivity times λ is 13.5 × 10⁻¹⁶ Ω m² in the ab plane and 55.8 along c, with a harmonic mean of 18.0."]}, "run_times": {"this_property": ["r²SCAN single point with band energies (10 atoms, 256 k-points, bands at 56 k-points): 34 s on 4 vCPUs (Intel Xeon).", "r²SCAN single point with band energies, 6 runs (10 atoms, 256 k-points): from 12 s (bands at 135 k-points) to 40 s (bands at 320 k-points) on 16 vCPUs, summing to 2.2 min.", "BoltzTraP2, band interpolation and Boltzmann transport, 4 runs (10 atoms, 6 bands): from 8 s (56 irreducible k-points) to 14 s (765 irreducible k-points) on 4 vCPUs (AMD EPYC), summing to 38 s.", "Together these used 40 vCPU-minutes."]}}